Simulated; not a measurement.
{"material": "amorphous Ca₀.₈Ti₀.₂O₁.₂ on 4H-SiC", "family": "amorphous insulators on GaN and silicon carbide", "design": {"channel": "4H-SiC", "host": "Ca", "guest": "Ti", "share": 0.2, "nitrogen": 0}, "what": "one cell of amorphous Ca₀.₈Ti₀.₂O₁.₂", "formula": "Ca40Ti10O60", "method": "Quenched from the melt with the learned potential PET-MAD, which also gave the vibrations, and relaxed with its cell in r²SCAN (our DFT code). The gap with vibrations is from one snapshot, so its difference from the gap at rest is noisy. A gap is at Γ. It passes over one filled level for every 20 anions, and up to as many empty ones that are spread over fewer than ten atoms. The optical permittivity is from r²SCAN in VASP.", "check_against_measurements": {"summary": "Barriers for holes were compared with 18 photoemission values from three groups, mostly of simple oxides on GaN. A change of insulator within one group's values was 0.63 eV off, against 1.03 eV for predicting no change, but among the metal oxides alone it was hardly better than predicting no change. Barriers for electrons failed the same check (1.6 eV off, no better than no change), and oxynitrides, the interface's own dipole and the other properties are unchecked.", "properties": {"barrier for holes": {"bar": "missed, with an error in a change of 0.63 eV, where 0.5 was allowed and predicting no change gives 1.03", "least_change_taken_as_resolved": "0.65 eV"}}, "failed": {"barrier for electrons": "an error in a change of 1.63 eV, against a bar of 0.50 and 1.60 for predicting no change"}}, "known_limit": "Against 12 measured cases on GaN and SiC, ten of this method's conduction edges were within about 0.8 eV, as often high as low. MgO's was about 3 eV too low, and that of an oxide of Al and Ti 1.5 eV too high. So a change in the barrier for electrons between insulators was no better than predicting none.", "caveats": ["By our own rule, a cell is partly crystallised if its cations' strongest Bragg peak is over half a perfect crystal's. Glassy ones have 0.15 to 0.4 of it, and some lie between.", "The hybrid's gaps of these glasses can miss those of real films by about 2 eV either way. Silica's is 9.9 eV against a measured 8.9 (Afanas'ev and Stesmans, 2000), and MgO's barriers on GaN are 2.3 eV for holes and 0.1 for electrons, against a measured 1.2 and 2.8 (Supardan and colleagues, 2019)."], "quench_ps": 13.8, "partly_crystallised": false, "density_g_cm3": 2.888, "optical_permittivity_zz": 3.291, "gap_ev": {"r2scan": 3.431, "hse06": 4.406, "dielectric_dependent_pbe0": 5.598, "dielectric_dependent_pbe0_with_vibrations": 5.184}, "cations": {"Ca": {"anions_around": 5.25, "median_bond_angstrom": 2.342}, "Ti": {"anions_around": 4.7, "median_bond_angstrom": 1.851}}, "largest_force_left_ev_angstrom": 0.028, "structure_from_learned_potential": {"lattice_angstrom": [[12.088, 0.0, 0.0], [0.0, 12.088, 0.0], [0.0, 0.0, 12.088]], "sites_fractional": [["Ca", 0.9652, 0.1814, 0.4778], ["O", 0.813, 0.1128, 0.5658], ["Ti", 0.1097, 0.0959, 0.0698], ["Ca", 0.5168, 0.7238, 0.0014], ["O", 0.6172, 0.9642, 0.3558], ["O", 0.6582, 0.102, 0.0371], ["O", 0.1176, 0.7614, 0.8276], ["Ca", 0.6693, 0.8517, 0.1971], ["Ti", 0.204, 0.3578, 0.9037], ["O", 0.542, 0.7287, 0.1789], ["Ti", 0.2244, 0.3269, 0.4499], ["O", 0.9667, 0.4556, 0.6467], ["O", 0.8846, 0.7139, 0.7804], ["O", 0.5255, 0.3266, 0.8799], ["Ca", 0.3388, 0.2866, 0.1701], ["Ca", 0.9954, 0.8158, 0.1524], ["Ca", 0.4817, 0.4626, 0.0034], ["O", 0.1572, 0.0427, 0.9242], ["Ca", 0.4791, 0.6154, 0.2993], ["Ca", 0.9201, 0.0666, 0.2177], ["O", 0.6482, 0.0265, 0.8258], ["Ca", 0.8017, 0.7074, 0.6088], ["Ca", 0.783, 0.6788, 0.9628], ["O", 0.8445, 0.2273, 0.8488], ["Ca", 0.7666, 0.9889, 0.6869], ["O", 0.4783, 0.5282, 0.4764], ["O", 0.4433, 0.4593, 0.1876], ["O", 0.1288, 0.8706, 0.551], ["O", 0.432, 0.9786, 0.9141], ["Ca", 0.4072, 0.8503, 0.2661], ["Ca", 0.1582, 0.0545, 0.6], ["O", 0.069, 0.339, 0.4599], ["O", 0.3172, 0.9606, 0.3899], ["O", 0.8513, 0.3421, 0.4759], ["Ca", 0.6646, 0.1973, 0.5008], ["Ca", 0.466, 0.3715, 0.3557], ["O", 0.0109, 0.5271, 0.3698], ["Ca", 0.2859, 0.6125, 0.7992], ["O", 0.9229, 0.8233, 0.9759], ["O", 0.2981, 0.3863, 0.0142], ["O", 0.2494, 0.3733, 0.3124], ["Ca", 0.8141, 0.989, 0.9566], ["Ca", 0.0666, 0.3736, 0.2556], ["O", 0.6654, 0.8598, 0.995], ["O", 0.0919, 0.5266, 0.1317], ["Ca", 0.315, 0.8461, 0.5445], ["Ca", 0.1762, 0.6205, 0.3842], ["Ca", 0.322, 0.1325, 0.9313], ["Ca", 0.7823, 0.3288, 0.298], ["O", 0.4169, 0.487, 0.7114], ["Ca", 0.3962, 0.1172, 0.446], ["O", 0.4991, 0.7843, 0.4257], ["O", 0.6549, 0.3212, 0.6628], ["Ca", 0.52, 0.6852, 0.589], ["Ca", 0.8949, 0.6751, 0.344], ["Ca", 0.0118, 0.1272, 0.8325], ["O", 0.0628, 0.193, 0.2003], ["Ca", 0.6142, 0.4838, 0.7879], ["O", 0.4512, 0.1977, 0.2911], ["O", 0.6986, 0.8677, 0.5545], ["O", 0.9085, 0.5211, 0.9566], ["O", 0.903, 0.8137, 0.4824], ["O", 0.5394, 0.061, 0.5531], ["O", 0.2946, 0.9893, 0.6976], ["O", 0.3675, 0.3274, 0.5286], ["O", 0.2569, 0.1364, 0.1019], ["O", 0.8959, 0.3987, 0.1629], ["O", 0.8302, 0.5673, 0.4834], ["O", 0.2138, 0.1734, 0.4586], ["O", 0.3258, 0.6548, 0.6003], ["O", 0.2151, 0.4727, 0.5322], ["Ti", 0.3612, 0.5074, 0.5715], ["Ca", 0.2801, 0.5648, 0.1205], ["O", 0.6356, 0.3487, 0.3913], ["Ti", 0.5668, 0.9077, 0.4945], ["Ca", 0.4446, 0.3045, 0.7136], ["Ca", 0.1246, 0.3535, 0.6656], ["O", 0.1592, 0.4758, 0.8165], ["O", 0.6231, 0.5846, 0.9425], ["Ti", 0.9432, 0.4605, 0.493], ["Ti", 0.5704, 0.9831, 0.9924], ["O", 0.9487, 0.0989, 0.0279], ["O", 0.0133, 0.0158, 0.397], ["O", 0.308, 0.6745, 0.2716], ["O", 0.9249, 0.9568, 0.7913], ["O", 0.8758, 0.6534, 0.1516], ["O", 0.0366, 0.1908, 0.658], ["O", 0.0654, 0.7662, 0.331], ["Ca", 0.5989, 0.1067, 0.2292], ["Ca", 0.9168, 0.2856, 0.0079], ["O", 0.516, 0.9614, 0.1312], ["O", 0.0895, 0.2732, 0.9478], ["Ti", 0.0342, 0.8679, 0.439], ["O", 0.6628, 0.5994, 0.6569], ["Ca", 0.8462, 0.2809, 0.6744], ["O", 0.2723, 0.2701, 0.8003], ["Ca", 0.1851, 0.0632, 0.3002], ["Ca", 0.6748, 0.4613, 0.53], ["Ca", 0.6635, 0.207, 0.8717], ["Ca", 0.4825, 0.998, 0.7277], ["O", 0.7807, 0.1477, 0.3115], ["O", 0.8487, 0.8911, 0.241], ["O", 0.363, 0.629, 0.9619], ["O", 0.0976, 0.9739, 0.1539], ["Ca", 0.7998, 0.9703, 0.4136], ["Ti", 0.9457, 0.53, 0.102], ["O", 0.4839, 0.8565, 0.6263], ["Ca", 0.9962, 0.5624, 0.8003], ["Ca", 0.2474, 0.9022, 0.8499], ["Ti", 0.9758, 0.8201, 0.8371]]}, "structure_after_r2scan": {"lattice_angstrom": [[12.305, -0.012, -0.189], [-0.012, 11.87, 0.011], [-0.189, 0.011, 11.976]], "sites_fractional": [["Ca", 0.9601, 0.1804, 0.4852], ["O", 0.8119, 0.1198, 0.5778], ["Ti", 0.1226, 0.0804, 0.0633], ["Ca", 0.5047, 0.7412, 0.9806], ["O", 0.6228, 0.0259, 0.3823], ["O", 0.659, 0.1151, 0.0539], ["O", 0.087, 0.7468, 0.8297], ["Ca", 0.6532, 0.8542, 0.2173], ["Ti", 0.2164, 0.3451, 0.8893], ["O", 0.5269, 0.7351, 0.1591], ["Ti", 0.2292, 0.3269, 0.4576], ["O", 0.9618, 0.4637, 0.6497], ["O", 0.8636, 0.706, 0.7969], ["O", 0.5394, 0.3334, 0.8723], ["Ca", 0.2914, 0.2789, 0.1591], ["Ca", 0.9926, 0.8151, 0.1611], ["Ca", 0.4926, 0.4513, 0.0045], ["O", 0.1403, 0.0087, 0.9199], ["Ca", 0.4715, 0.6208, 0.2802], ["Ca", 0.9433, 0.0657, 0.2239], ["O", 0.6397, 0.0304, 0.8447], ["Ca", 0.7958, 0.7132, 0.6149], ["Ca", 0.773, 0.6796, 0.9783], ["O", 0.8441, 0.2265, 0.8522], ["Ca", 0.7516, 0.003, 0.6991], ["O", 0.4852, 0.5264, 0.4553], ["O", 0.4332, 0.4692, 0.1763], ["O", 0.1319, 0.8759, 0.5675], ["O", 0.4437, 0.9476, 0.9274], ["Ca", 0.3981, 0.8595, 0.2495], ["Ca", 0.1694, 0.0584, 0.623], ["O", 0.072, 0.3355, 0.4663], ["O", 0.3306, 0.9554, 0.3982], ["O", 0.8417, 0.3502, 0.4785], ["Ca", 0.6627, 0.1915, 0.5001], ["Ca", 0.4566, 0.3696, 0.3348], ["O", 0.9984, 0.5273, 0.3707], ["Ca", 0.294, 0.5937, 0.772], ["O", 0.9132, 0.8227, 0.9899], ["O", 0.302, 0.4003, 0.0003], ["O", 0.2424, 0.3863, 0.3203], ["Ca", 0.8129, 0.9918, 0.9767], ["Ca", 0.0622, 0.3627, 0.2733], ["O", 0.667, 0.8648, 0.0138], ["O", 0.0981, 0.5405, 0.1532], ["Ca", 0.3084, 0.8427, 0.5507], ["Ca", 0.168, 0.6086, 0.3387], ["Ca", 0.307, 0.0902, 0.8908], ["Ca", 0.7887, 0.3247, 0.2948], ["O", 0.4298, 0.4786, 0.7011], ["Ca", 0.4019, 0.1235, 0.4498], ["O", 0.5426, 0.8046, 0.3921], ["O", 0.6543, 0.3298, 0.6505], ["Ca", 0.5264, 0.69, 0.5522], ["Ca", 0.8881, 0.6864, 0.3477], ["Ca", 0.001, 0.1146, 0.8332], ["O", 0.1063, 0.1933, 0.1972], ["Ca", 0.6132, 0.4905, 0.7764], ["O", 0.4106, 0.196, 0.2791], ["O", 0.6981, 0.8813, 0.5598], ["O", 0.9231, 0.5126, 0.9668], ["O", 0.9045, 0.8185, 0.4949], ["O", 0.5341, 0.0765, 0.5818], ["O", 0.2984, 0.9721, 0.7291], ["O", 0.3837, 0.3279, 0.5142], ["O", 0.2663, 0.1236, 0.0634], ["O", 0.9076, 0.3899, 0.1648], ["O", 0.8216, 0.5763, 0.4812], ["O", 0.2242, 0.1704, 0.476], ["O", 0.3408, 0.65, 0.5852], ["O", 0.2271, 0.459, 0.552], ["Ti", 0.3761, 0.4975, 0.5598], ["Ca", 0.2784, 0.579, 0.0926], ["O", 0.6266, 0.3169, 0.3585], ["Ti", 0.5707, 0.9255, 0.4935], ["Ca", 0.4639, 0.2898, 0.7033], ["Ca", 0.112, 0.3524, 0.6615], ["O", 0.1626, 0.4674, 0.8102], ["O", 0.6104, 0.5909, 0.937], ["Ti", 0.9317, 0.4704, 0.4953], ["Ti", 0.5741, 0.9869, 0.0049], ["O", 0.9598, 0.1002, 0.0354], ["O", 0.0235, 0.0145, 0.4042], ["O", 0.3039, 0.6864, 0.2502], ["O", 0.9006, 0.9534, 0.801], ["O", 0.8722, 0.6479, 0.1572], ["O", 0.0379, 0.1831, 0.6653], ["O", 0.063, 0.7663, 0.3417], ["Ca", 0.5755, 0.1347, 0.2296], ["Ca", 0.9367, 0.2921, 0.0012], ["O", 0.5211, 0.9737, 0.1483], ["O", 0.1021, 0.2625, 0.9346], ["Ti", 0.0359, 0.8672, 0.4539], ["O", 0.6565, 0.6015, 0.6381], ["Ca", 0.8382, 0.2886, 0.677], ["O", 0.2864, 0.2566, 0.7881], ["Ca", 0.1916, 0.0561, 0.3169], ["Ca", 0.6692, 0.4597, 0.5116], ["Ca", 0.6689, 0.211, 0.8912], ["Ca", 0.4834, 0.9763, 0.7391], ["O", 0.8376, 0.1566, 0.3308], ["O", 0.8455, 0.8915, 0.2488], ["O", 0.3312, 0.6829, 0.9303], ["O", 0.1109, 0.9644, 0.1621], ["Ca", 0.8073, 0.9801, 0.4209], ["Ti", 0.953, 0.5291, 0.114], ["O", 0.482, 0.8578, 0.604], ["Ca", 0.0022, 0.5674, 0.8089], ["Ca", 0.2379, 0.8501, 0.8718], ["Ti", 0.9551, 0.8165, 0.8477]]}, "run_times": ["r²SCAN and HSE06 on the channel's crystal in our DFT code (8 atoms): 8 s on 16 vCPUs (Intel Xeon).", "melt, quench and vibrations of the glass with PET-MAD, 6 runs (110 atoms): 1,774 to 5,575 s each on 4 vCPUs (AMD EPYC).", "r²SCAN relaxation of the glass in our DFT code, 6 runs (110 atoms): 183 to 879 s each on 16 vCPUs (Intel Xeon).", "levels of the glass in our DFT code, once with HSE06 and twice with dielectric-dependent PBE0, 6 runs (110 atoms): 366 to 695 s each on 16 vCPUs (AMD EPYC, Intel Xeon).", "melt and quench of the insulator on the channel with PET-MAD, 10 runs (279 atoms): 782 to 3,190 s each on 16 vCPUs (AMD EPYC, Intel Xeon).", "r²SCAN relaxation of the stack in our DFT code, 10 runs (375 atoms): 190 to 573 s each on 16 vCPUs (AMD EPYC, Intel Xeon)."]}